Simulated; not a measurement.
{"formula": "TiCoAs", "space_group": "F-43m", "property": "electronic permittivity and Born charges", "method": {"name": "HSE06 perturbation theory, with the ions held, on the structure from r²SCAN", "program": "dft", "known_error": "In our tests of HSE06 on 19 crystals without moments, the electronic permittivity was typically 2% from the measured one, and at worst 35% too low."}, "notes": ["The indices and the reflectance, at normal incidence, hold well below the gap and above the vibrations, and the polarisability is by Clausius and Mossotti's relation.", "The structure's stability wasn't tested in HSE06.", "The remaining notes are on the crystal's structure and ground state.", "The gap in r²SCAN is typically 20 to 30% too narrow, by our tests."], "caution": "Some of these results are doubtful; see the notes after them.", "values": {"electronic_permittivity": 16.3, "refractive_index": 4.03, "principal_refractive_indices": [4.034, 4.034, 4.034], "birefringence": 0.0, "reflectance_below_the_gap": 0.363, "electronic_polarisability_Å3_per_formula_unit": 8.6, "electronic_permittivity_tensor": [[16.3, 0, 0], [0, 16.3, 0], [0, 0, 16.3]], "born_charges_e": [{"site": "Ti", "mean": 3.37}, {"site": "Co", "mean": -5.12}, {"site": "As", "mean": 1.75}]}, "structure": {"cell": {"a": 5.566}, "sites": [["Ti", "4a", 0, 0, 0], ["Co", "4c", 0.25, 0.25, 0.25], ["As", "4b", 0.5, 0.5, 0.5]], "relaxed_in": "r²SCAN", "starting_structure": "a calculated one from the Open Quantum Materials Database"}, "ground_state": {"method": "r²SCAN", "program": "dft", "energy_above_hull_meV_per_atom": 0, "magnetic_order": "none"}, "notes_on_the_results": {"notes": ["Where the gap without exact exchange is narrow or closed, as it is here, HSE06's electronic permittivity can be far off."]}, "run_times": {"this_property": ["HSE06 single point (3 atoms, 5×5×5 k-mesh): 7 s on 16 vCPUs (Intel Xeon).", "HSE06 DFPT permittivity and Born charges with their ground state (3 atoms, 5×5×5 k-mesh, further k-points of its own for the field's response): 19 s on 16 vCPUs (Intel Xeon).", "Together these used 6.9 vCPU-minutes."]}}